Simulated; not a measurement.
{"material": "amorphous As₁₆Se₅₃Te₃₁", "family": "selector and phase-change alloys", "design": {"base": "Se", "second": "Te", "second_percent": 31, "third": "As", "third_percent": 16, "fourth": null, "fourth_percent": 0}, "nominal_atomic_percent": {"As": 16.0, "Se": 53.0, "Te": 31.0}, "method": "One cell of this glass. A learned potential (a NEP) made a melt of about 100 atoms at 1400 K. The DFT code then cooled it on r²SCAN+rVV10's own forces, from 1200 to 300 K at 14 K/ps under 0.3 GPa, at Γ, with large-core PAW datasets, a cutoff of 300 eV, a smearing of 0.15 eV, steps of 10 fs and a loose convergence of the electrons. It then relaxed the atoms and the volume at 0 K, with its usual datasets. One cell's values scatter about the glass's. The load was chosen to bring six trial glasses near their measured densities when a learned potential cooled them. So fast a quench leaves more disorder than a real glass has, and the composition may really crystallise or unmix. The DFT code calculated the cells in r²SCAN+rVV10 at Γ, without spin. A cell counts as relaxed if no force is over 0.15 eV/Å. A learned potential proposes how the ions follow a strain or a field, and directions in which it slides are pinned. That can leave one cell's modulus a fifth too high. The moduli are Voigt's averages, an upper bound. Neighbours are counted within 0.4 Å of the sum of their covalent radii but not across four-membered rings, and their means are over the atoms. The mean bond length averages each kind of bond's median. The formation energy is from the elements' crystals, in the same build and at the same cutoff but on their own k-meshes, with no correction. The electrons' responses are plain r²SCAN's. ε∞ and the Born charges are by perturbation theory, on a shifted 2×2×2 mesh. The spectrum is the DFT code's, of independent electrons on a 2×2×2 mesh, with the empty bands raised by HSE06's shift. Tauc's line is fitted where α is 100,000 to 400,000 per cm. The index is at 1550 nm, from that spectrum alone. The index leaves out the defects' absorption, below the Tauc gap or under 0.25 eV in r²SCAN. From that cut up to the foot of the range of Tauc's fit, or to 0.2 eV above the cut if that is higher, ε₂ is capped by a curve of Tauc's form, (1 − cut/E)², which is scaled to meet the spectrum there, so that ε₂ falls to zero with no step. That shape is a choice. The cut, and the share of ε₂ that the cap keeps, are the whole glass's. A nearly gapless cell's index can be a fifth from the others'. In plain r²SCAN this cell's gap is 1.06 eV at Γ, but 0.91 eV on the spectrum's mesh, so a gap at Γ overstates its band gap.", "check_against_measurements": "None of these values has been checked against measurements.", "atoms_in_the_cell": {"As": 16, "Se": 53, "Te": 31}, "density_g_per_cm3": 4.74, "youngs_modulus_gpa": null, "mean_coordination": 2.18, "mean_bond_length_angstrom": 2.512, "formation_energy_ev_per_atom": 0.045, "static_dielectric_constant": 13.601, "refractive_index": 3.093, "tauc_gap_ev": 1.176, "bulk_modulus_gpa": null, "shear_modulus_gpa": null, "electronic_dielectric_constant": 9.47, "hse06_gap_between_levels_at_gamma_ev": 1.489, "failures": [], "structure_relaxed_by_dft": {"cubic_cell_side_angstrom": 14.846, "positions_angstrom": {"As": [[5.204, 1.968, 5.254], [0.652, 10.788, 9.511], [3.133, 12.122, 4.12], [13.156, 4.497, 12.518], [5.341, 1.225, 1.854], [11.89, 6.799, 0.068], [8.482, 12.536, 11.038], [6.873, 8.7, 4.205], [5.751, 8.82, 11.773], [13.922, 4.82, 9.24], [9.607, 0.982, 5.137], [11.874, 6.59, 2.553], [12.033, 11.888, 10.319], [6.665, 3.86, 4.444], [8.981, 7.889, 13.17], [1.398, 7.432, 2.43]], "Se": [[5.961, 5.607, 10.56], [10.801, 2.004, 14.714], [6.626, 7.467, 13.544], [3.679, 1.869, 3.368], [2.348, 6.283, 10.059], [3.665, 14.142, 11.635], [10.611, 13.672, 11.105], [5.203, 6.483, 2.044], [9.617, 5.87, 14.375], [12.399, 10.861, 5.117], [5.72, 11.133, 12.671], [8.515, 4.082, 8.184], [3.045, 10.635, 9.858], [3.848, 4.558, 10.355], [1.971, 3.284, 14.266], [13.412, 0.263, 2.381], [3.838, 9.97, 3.294], [4.404, 0.077, 13.755], [2.707, 13.412, 2.116], [5.039, 5.749, 4.208], [3.59, 3.126, 6.61], [14.272, 12.262, 5.095], [0.077, 8.437, 9.919], [12.934, 4.641, 0.033], [10.68, 8.696, 2.938], [2.069, 7.532, 7.131], [8.806, 11.289, 6.051], [7.762, 9.158, 10.501], [4.049, 10.763, 7.738], [13.51, 14.006, 8.266], [0.105, 3.644, 5.921], [10.569, 10.979, 8.672], [6.935, 3.077, 2.24], [0.898, 9.016, 5.692], [11.492, 9.872, 1.062], [14.602, 7.679, 4.169], [10.137, 4.451, 5.221], [9.052, 7.115, 10.855], [7.122, 7.981, 1.937], [13.86, 5.54, 6.925], [7.565, 2.488, 13.517], [13.654, 2.163, 12.65], [7.926, 9.339, 7.072], [14.768, 7.879, 0.537], [1.263, 0.248, 5.435], [14.712, 2.519, 8.978], [7.033, 2.222, 7.856], [11.478, 2.554, 5.549], [11.506, 4.357, 9.219], [1.632, 5.025, 2.471], [10.691, 13.712, 5.308], [7.17, 14.54, 10.796], [5.053, 13.401, 4.884]], "Te": [[6.78, 5.928, 8.149], [11.495, 2.044, 2.33], [1.149, 2.758, 11.835], [3.193, 5.537, 13.987], [10.564, 4.59, 11.682], [1.115, 14.083, 11.808], [12.236, 12.818, 2.049], [9.347, 14.719, 14.635], [0.583, 11.385, 12.064], [12.393, 9.705, 7.409], [2.368, 11.628, 0.35], [4.452, 8.361, 6.92], [11.545, 13.13, 14.214], [12.358, 1.351, 8.935], [4.717, 10.293, 0.891], [3.466, 1.594, 8.631], [8.056, 11.672, 13.535], [8.796, 0.41, 7.562], [14.432, 3.888, 3.463], [9.807, 4.986, 2.732], [8.13, 10.902, 3.582], [5.036, 2.512, 13.278], [8.625, 1.767, 11.278], [11.742, 10.026, 12.253], [1.541, 7.074, 12.546], [6.581, 13.964, 2.963], [13.4, 14.611, 5.755], [12.388, 8.097, 10.446], [2.435, 14.128, 7.407], [8.856, 7.496, 5.51], [14.084, 10.381, 1.192]]}}, "notes_on_the_results": {"why_null": "Values of youngs_modulus_gpa, bulk_modulus_gpa and shear_modulus_gpa that aren't known to be sound are left out."}, "run_times": ["melt and quench on a learned NEP in LAMMPS, and an anneal on PET-MAD-S 1.6, of which only 4 hot melts are used here, 6 runs (100 atoms): 678 to 1,324 s each on 4 vCPUs (AMD EPYC, Intel Xeon).", "r²SCAN+rVV10 dynamics in the DFT code, for one of a quench's four stages, 16 runs (100 atoms): 183 to 283 s each on one H100.", "r²SCAN+rVV10 relaxation, 4 runs (100 atoms): 399 to 1,202 s each on 8 vCPUs (Intel Xeon).", "r²SCAN optical spectrum and HSE06 levels in the DFT code, 4 runs (100 atoms): 125 to 209 s each on 16 vCPUs (AMD EPYC, Intel Xeon).", "r²SCAN+rVV10 elastic constants in the DFT code, with the ions' moves proposed by the learned potential PET-MAD-S 1.6, 3 runs (100 atoms): 270 to 361 s each on 16 vCPUs (AMD EPYC).", "r²SCAN response to a field in the DFT code, 4 runs (100 atoms): 22 to 25 s each on one H100.", "r²SCAN+rVV10 force constants in the DFT code, along moves proposed by the learned potential PET-MAD-S 1.6, 4 runs (100 atoms): 169 to 227 s each on 16 vCPUs (AMD EPYC).", "elastic constants in the DFT code, with no result: 357 s on 16 vCPUs (AMD EPYC)."]}